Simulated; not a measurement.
{"formula": "Sc3AuN", "space_group": "Pm-3m", "property": "orbital make-up of the electronic states", "method": {"name": "r²SCAN, with Löwdin's projections of the states", "program": "our DFT code", "known_error": "In our tests on 61 crystals, our DFT code and VASP agreed within 0.05 eV on a centre and 1 point on a share nine times in ten, but another choice of orbitals often changes a share by 10 to 60% of itself, and typically moves a centre by 0.1 eV, or by 0.3 for an early metal's d and 0.7 for a metal's p."}, "notes": ["Our DFT code projects the states on free atoms' orbitals, made orthogonal by Löwdin's method, and our own script averages over energy, so counts and shares are approximate.", "A shell's centre is the mean energy of the middle 80% of its filled states, over all its element's atoms, and its marks are the means around their 10% and 90% points. Its count includes its share of the bonds, so a formally empty shell has one too.", "What a shell has below the lowest energy that is counted, as in the 2s bands of N, O and F, is left out, so its count can be short.", "Energies are from the Fermi level, and states are counted down to −12 eV. A shell may have gaps between its marks, so its centre is a mean and needn't be a level. Weight in a distant band can pull a mark far out, and the centre too.", "Densities of states are of both spins, and are converged to about 5%, except beside narrow peaks and in dips. Those at the Fermi level are averaged over about 0.1 eV, so beside a steep edge they take in its tail.", "The rest of the states lies in shells that aren't named, such as most elements' outer s, or in no orbital, as between the atoms. Most metals' empty p shells aren't projected on, so their neighbours' counts and shares take in part of that weight.", "The d shell of Sc is wide enough to take in part of the neighbours' states, so its weight in the filled states and at the Fermi level can be too high.", "These states are calculated without spin–orbit coupling, which would split Au 5d."], "caution": "The crystal's structure or ground state is in some doubt; see the notes after the results.", "structure": {"cell": {"a": 4.383}, "sites": [["Sc", "3c", 0, 0.5, 0.5], ["Au", "1a", 0, 0, 0], ["N", "1b", 0.5, 0.5, 0.5]], "relaxed_in": "r²SCAN", "starting_structure": "a calculated one from the Open Quantum Materials Database"}, "values": {"filled_shells": {"Sc 3d": {"electrons_per_atom": 1.8, "centre_eV": -2.14, "lower_mark_eV": -5.1, "upper_mark_eV": -0.2}, "Au 5d": {"electrons_per_atom": 9.5, "centre_eV": -4.64, "lower_mark_eV": -5.0, "upper_mark_eV": -4.1}, "N 2p": {"electrons_per_atom": 4.3, "centre_eV": -4.28, "lower_mark_eV": -5.6, "upper_mark_eV": -3.3}}, "states_at_the_fermi_level_per_eV_per_atom": 1.21, "mean_states_per_eV_per_atom_in_ranges_from_the_fermi_level": {"−1.5 to 0 eV": 0.59, "−0.3 to 0 eV": 0.83, "0 to 0.3 eV": 0.71, "0 to 1.5 eV": 0.59}, "shares_at_the_fermi_level_percent": {"Sc 3d": 78, "Au 5d": 2, "the rest": 19}, "states_at_the_fermi_level_per_eV_per_atom_of_its_element": {"Sc 3d": 1.58, "Au 5d": 0.13, "N 2p": 0.023}}, "ground_state": {"method": "r²SCAN", "program": "our DFT code", "energy_above_hull_meV_per_atom": 44, "magnetic_order": "ferromagnetic", "kind_of_order_is_decided_in_this_method": false}, "notes_on_the_results": {"notes": ["Within 1.5 eV of the Fermi level the density of states, per eV and atom and averaged over about 0.1 eV, is highest (1.21) at the Fermi level. It stays above half of that from −0.53 to +0.13 eV. Within 1.5 eV of the Fermi level it is lowest (0.29) at +0.40 eV.", "The remaining notes are on the crystal's structure and ground state.", "The crystal lies 44 meV per atom above another structure of this formula, one from OQMD in space group Imma.", "The magnetic order is undecided, since the lowest states are too close to rank with confidence. DFT often gives a metal weak moments that the real one lacks, so this one's may not be real."]}, "run_times": {"this_property": ["Our DFT code, r²SCAN single point with density of states, 2 runs (5 atoms, 15×15×15 k-mesh for the density of states, spin-polarised): 42 s (8×8×8 k-mesh) and 62 s (12×12×12 k-mesh) on 4 vCPUs (Intel Xeon)."]}}